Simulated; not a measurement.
{"step": "P2* → 2 P*", "face": "NbSi₂(10-12)", "about": "Part of a survey of atoms and small clusters of C, B, Si and P, some with N or O, which a precursor or co-reactant might leave in the thermal atomic layer deposition of NbSi2 on itself. The slab was cut from the crystal at rev-vdW-DF2's lattice (a = 4.810, c = 6.607 Å), and is 7.6 Å thick, with its lowest 52% of atoms held and Si outermost. In rev-vdW-DF2 it had the lowest surface energy, by only 1 to 3%, of 24 endings of 6 low-index faces that aren't polar, each in its smallest cell, at chemical potentials midway between those of the film's equilibria with its two neighbouring solids. In rev-vdW-DF2's tests of this slab with Cl, CO and an adatom, a finer k-mesh than the energies' moved an energy of adsorption by up to 0.006 eV (0.5%), a wider cell (where the site was the same) by 0.01 eV (1.0%), and more held layers by 0.03 eV (2.5%), where the percentages are of those energies' mean size.", "method": "Plane-wave PAW DFT in our DFT code. rev-vdW-DF2 made the structures and vibrations, from starts that learned potentials proposed, and r²SCAN+rVV10, optB88-vdW and RPBE are single points on those structures. optB88-vdW is close kin to rev-vdW-DF2, so their agreement shows little, and RPBE has no dispersion, so it binds large fragments too weakly. A star marks what is adsorbed. Each fragment is alone in its cell on a clean face, where a film that grows is crowded and rough. Energies are electronic, with no zero-point energy unless they say so. The slab is Nb27Si60, with its lowest 45 atoms held, in a cell of 1.53 nm² by 22.5 Å, with a dipole correction. Its k-mesh is 2×2 shifted for structures and 3×3 shifted for energies, which are extrapolated from a Gaussian smearing of 0.2 eV. Each energy had a search for lower electronic states. rev-vdW-DF2's also tested for a magnet, and the other methods have spin only where it found one. Wavenumbers are with the slab held still, so by the reduced mass the stretch of a bond to one of its atoms is too low, by up to about half where that atom is much the lighter. Reactants and products are each at their lowest found, and apart, from runs that aren't among those timed here. Atoms count as bonded within 1.22 times the sum of their covalent radii plus 0.1 Å, and hollows of different stacking aren't told apart.", "search": "The learned potential PET-MAD began 18 scans and 40 guesses with the bonds half made, and refined the lowest, which it also tried at 24 other places. Another learned potential climbed from 32 copies of the lowest tops. DFT tried 2 of the lowest paths, and a lower one may exist. Moves between sites and conformers are taken to be faster than the step. One calculator jumped between all these structures, which is the likely cause of any warning on its trajectory's energy.", "known_errors": ["Against 15 barriers of small molecules on Ru, Rh, Ir and NiAl, derived from measurements (three are those of functionals that match molecular beams, one of them RPBE), the mean absolute error was 0.41 eV (46% of the mean size) in rev-vdW-DF2, 0.50 (55%) in r²SCAN+rVV10, 0.35 (39%) in optB88-vdW and 0.16 (18%) in RPBE. On average rev-vdW-DF2 put the 7 from the gas 0.56 eV (77%) too low, the 5 splittings on the surface 0.29 eV (31%) too low and the 3 recombinations 0.28 eV (22%) too high. In rev-vdW-DF2, 29 differences between them of over 0.2 eV (0.87 on average) were 58% off, and 86% had the right sign. So rev-vdW-DF2 missed our pass mark (0.2 eV and 25%, with differences under 50% off and 85% right in sign). RPBE met it. Trends between faces are barely tested. No measured case had a halogen, a precursor or a large ligand, or was on Mo or a silicide.", "No measured case had B, Si, P, a bare cluster or a C–C scission, and the error in an energy of formation grows with each atom.", "A random 162 steps were searched again on PET-MAD alone, about three times as hard and from another seed. In rev-vdW-DF2 its top was over 0.1 eV lower (about 14% of a typical barrier) in 24, and that much higher in 11. Only 10 of the lower ones were converged saddles that lead to the products, and those were at most 0.5 eV lower.", "As a test of the program alone, VASP made r²SCAN+rVV10 single points on the same structures for 1099 steps of smaller fragments without spin. Its barriers differed from our DFT code's by a mean 0.004 eV (0.6% of their mean size), and by at most 0.03."], "outcome": "The top is a saddle that was converged on DFT's forces, with a negative curvature along its mode. DFT relaxations from its two sides gave the structures before and after it. Those could stop at 0.05 eV/Å, so either may be a shelf and no true minimum.", "top_above_the_reactants_eV": {"rev-vdW-DF2": 0.75, "r²SCAN+rVV10": 0.87, "optB88-vdW": 0.73, "RPBE": 0.7, "range": "0.17 eV, 22% of their mean size (0.14 eV without RPBE)"}, "reaction_energy_eV": {"rev-vdW-DF2": -0.13, "r²SCAN+rVV10": -0.14, "optB88-vdW": -0.12, "RPBE": -0.28, "range": "0.16 eV, 96% of their mean size (0.02 eV without RPBE)", "signs": "agree"}, "rates": {"about": "By transition-state theory, at kT/h over the highest in free energy of the top and the two sides, with no tunnelling, diffusion or count of equivalent paths. Where two fragments meet, a constant is per site, and is to be multiplied by both coverages. The adsorbate's atoms vibrate harmonically on a rigid slab, with imaginary modes and those under 50 cm⁻¹ raised to that, which understates the entropy of what is loosely bound.", "°C": [200, 300, 400], "forward": {"rev-vdW-DF2_zero_point_change_to_the_top_eV": -0.02, "rev-vdW-DF2_prefactor_over_the_top_at_300_°C_per_s": "7.1e+12", "log10_rate_constant_per_s": {"rev-vdW-DF2": [5.1, 6.4, 7.4], "r²SCAN+rVV10": [3.8, 5.4, 6.5], "optB88-vdW": [5.3, 6.6, 7.6], "RPBE": [5.5, 6.8, 7.8], "range": [1.7, 1.4, 1.3], "range_without_RPBE": [1.5, 1.2, 1.1]}}, "backward": {"rev-vdW-DF2_zero_point_change_to_the_top_eV": -0.02, "rev-vdW-DF2_prefactor_over_the_top_at_300_°C_per_s": "6.1e+12", "log10_rate_constant_per_s": {"rev-vdW-DF2": [3.6, 5.2, 6.4], "r²SCAN+rVV10": [2.1, 4.0, 5.3], "optB88-vdW": [3.9, 5.4, 6.6], "RPBE": [2.4, 4.3, 5.6], "range": [1.8, 1.4, 1.3], "range_without_RPBE": [1.8, 1.4, 1.3]}}}, "in_rev-vdW-DF2": {"apart": {"P2*": "P to 1 Nb and 2 Si; P to 2 Nb and 1 Si", "P*": "P to 1 Nb and 3 Si"}, "along_the_path": {"before": {"eV_against_the_top_on_the_structures_mesh": -0.06, "parting_P1–P2_Å": 2.38, "bonded": "P to 1 Nb and 2 Si; P to 1 Nb and 1 Si"}, "top": {"eV_against_the_top_on_the_structures_mesh": 0.0, "parting_P1–P2_Å": 2.85, "bonded": "P to 1 Nb and 2 Si; P to 1 Nb and 1 Si"}, "after": {"eV_against_the_top_on_the_structures_mesh": -0.16, "parting_P1–P2_Å": 3.61, "bonded": "P to 1 Nb and 2 Si (×2)"}}, "at_the_top": {"bonds_to_the_slab_Å": {"P1–Si(s)": [2.22, 2.38], "P1–Nb(s)": [2.6], "P2–Si(s)": [2.21], "P2–Nb(s)": [2.51]}, "bader_charge_e": -1.69, "bader_charges_e": {"P1": -0.9, "P2": -0.79}, "work_function_eV": {"clean": 4.98, "with_it": 5.09}, "d_band_centre_of_the_bonded_atoms_when_clean_eV": 0.6, "largest_move_of_a_slab_atom_Å": 0.55, "wavenumbers_cm-1": "99i 149 222 245 326 338", "structure_Å": "P1 0.00 0.00 0.75; P2 2.60 -1.10 1.11; Nb(s) -0.47 -1.07 -1.56; Si(s) 0.52 1.67 -0.62; Si(s) -2.29 0.13 0.10; Nb(s) 2.56 -2.26 -1.12; Si(s) 3.45 0.35 -0.32"}}, "doubts": ["Some of these results are doubtful; see the notes after them."], "notes_on_the_results": {"doubts": ["P2* moves an atom of the slab by 1.09 Å, so it doesn't simply lie on the face as that was cut."]}, "run_times": ["a search for a fragment's poses with the learned potential PET-MAD (89 atoms): 141 s on 16 vCPUs (AMD EPYC).", "a search for a step's saddles with the learned potential PET-MAD (89 atoms): 700 s on 16 vCPUs (AMD EPYC).", "rev-vdW-DF2 search for a saddle and its ends in our DFT code, with the learned potential PET-MAD choosing the steps (89 atoms): 373 s on 16 vCPUs (AMD EPYC).", "rev-vdW-DF2 relaxation of a slab in our DFT code (87 atoms): 33 s on 16 vCPUs (AMD EPYC).", "rev-vdW-DF2 single point on a slab in our DFT code, with a search for lower electronic states, 3 runs (87 to 89 atoms): 16 to 606 s each on 16 vCPUs (AMD EPYC, Intel Xeon).", "r²SCAN+rVV10 single point on a slab in our DFT code, with a search for lower electronic states, 2 runs (87 to 89 atoms): 126 s each on 16 vCPUs (AMD EPYC).", "optB88-vdW single point on a slab in our DFT code, with a search for lower electronic states, 2 runs (87 to 89 atoms): 36 to 89 s each on 16 vCPUs (AMD EPYC, Intel Xeon).", "RPBE single point on a slab in our DFT code, with a search for lower electronic states, 2 runs (87 to 89 atoms): 31 to 44 s each on 16 vCPUs (AMD EPYC).", "searches for saddles and their ends with a learned potential, and not DFT (89 atoms): 20 s on one shared H100.", "rev-vdW-DF2 force constants of an adsorbate by finite differences in our DFT code (89 atoms): 247 s on 16 vCPUs (Intel Xeon)."]}